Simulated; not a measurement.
{"formula": "Ca2GaGe", "space_group": "P2_1/m", "property": "relaxed structure and formation energy", "method": {"name": "r²SCAN", "program": "dft", "known_error": "On alloys and other crystals with few anions or none in our tests, it missed measured formation enthalpies by 0.05 eV per atom and volumes by 1.5% on average. Its competing phases and elements may have used any of our builds. Put on one zero, their energies agreed within 0.13 meV per atom in nine of ten, but about one magnetic run in fifty ended in another state."}, "notes": ["A learned potential took the relaxation's first steps, and DFT finished it. No distortion of lower symmetry was looked for, except any that an order of spins or orbitals brings, so the crystal may be unstable against one.", "The hull is built from a list of measured and predicted phases of these elements, in the same method. Most of those were relaxed by a learned potential and then loosely by DFT, which in a few left the potential's cell as it was.", "The states at the Fermi level are averaged over about 0.1 eV.", "A label such as Ca1 counts that element's sites, in the structure's order.", "The formation energy is relative to fcc Ca, α-Ga and diamond Ge."], "structure": {"cell": {"a": 5.946, "b": 4.128, "c": 8.67, "beta": 107.35}, "sites": [["Ca", "2e", 0.2055, 0.25, 0.4277], ["Ca", "2e", 0.7129, 0.25, 0.9324], ["Ga", "2e", 0.6403, 0.25, 0.2852], ["Ge", "2e", 0.1487, 0.25, 0.7849]], "relaxed_in": "r²SCAN", "before_relaxation": {"source": "a calculated one from the Alexandria database", "space_group": "P2_1/m", "cell": {"a": 5.974, "b": 4.164, "c": 8.705, "beta": 107.45}, "sites": [["Ca", "2e", 0.2053, 0.25, 0.4274], ["Ca", "2e", 0.7138, 0.25, 0.9329], ["Ga", "2e", 0.6385, 0.25, 0.2862], ["Ge", "2e", 0.1472, 0.25, 0.7852]]}}, "values": {"formation_energy_eV_per_atom": -0.687, "energy_above_hull_meV_per_atom": 12, "cohesive_energy_eV_per_atom": 3.41, "band_gap_eV": 0.0, "states_at_fermi_level_per_eV_per_atom": 0.37, "unenhanced_sommerfeld_coefficient_mJ_per_K2_per_mol_of_atoms": 0.87, "density_g_per_cm3": 3.64, "volume_Å3_per_atom": 25.39, "magnetic_order": "none", "dimensions_of_bonding": 3, "is_polar": false, "nearest_neighbours_Å": {"Ga–Ge": 2.58, "Ca–Ge": 3.12}, "neighbours": {"Ca1": "3 Ge (2 at 3.13 and 1 at 3.21 Å), 4 Ga (2 at 3.15, 1 at 3.18 and 1 at 3.22 Å) and 6 Ca (2 at 3.69, 2 at 3.89 and 2 at 3.93 Å)", "Ca2": "4 Ge (2 at 3.12 and 2 at 3.21 Å), 3 Ga (2 at 3.14 and 1 at 3.21 Å) and 6 Ca (2 at 3.72, 2 at 3.86 and 2 at 3.89 Å)", "Ga": "2 Ge at 2.58 Å (106° apart) and 7 Ca at 3.14 to 3.22 Å", "Ge": "2 Ga at 2.58 Å (106° apart) and 7 Ca (2 at 3.12, 2 at 3.13 and 3 at 3.21 Å)"}, "lowest_mixture_of_other_formulas": [{"formula": "Ca3Ga2Ge2", "space_group": "Immm", "share_of_atoms": 0.438, "formation_energy_eV_per_atom": -0.706, "structure_is_by_analogy": true}, {"formula": "Ca2Ge", "space_group": "Pnma", "share_of_atoms": 0.375, "formation_energy_eV_per_atom": -0.723, "structure_is_from": "the Materials Project"}, {"formula": "CaGa2", "space_group": "P6_3/mmc", "share_of_atoms": 0.188, "formation_energy_eV_per_atom": -0.601, "structure_is_from": "the Materials Project"}], "energy_above_that_mixture_meV_per_atom": 6}, "notes_on_the_results": {"notes": ["The crystal lies 12 meV per atom above another structure of this formula, one built by analogy with a form of Ca₂GaSi, in space group Amm2. That structure has a formation energy of −0.700 eV per atom and 25.4 Å³ per atom, and is listed with 4 atoms in its primitive cell. On its own mesh of k-points, that structure's gap is zero in r²SCAN.", "No moments survive from a start with parallel spins."]}, "run_times": {"relaxation_and_ground_state": ["The learned potential PET-MAD, first guess at the structure, which DFT may not use (8 atoms): 17 s on 4 vCPUs (AMD EPYC).", "r²SCAN single point, 3 runs (8 atoms): from 11 s (168 k-points, light settings) to 21 s (168 k-points, spin-polarised, light settings) on 4 vCPUs (AMD EPYC), summing to 46 s.", "r²SCAN single point (8 atoms, 420 k-points): 13 s on 16 vCPUs (AMD EPYC).", "r²SCAN relaxation (8 atoms, 200 k-points, 5 steps): 12 s on 16 vCPUs (AMD EPYC).", "r²SCAN single point with band energies (8 atoms, 240 k-points, bands at 306 k-points): 12 s on 16 vCPUs (AMD EPYC).", "Together these used 14 vCPU-minutes."]}}